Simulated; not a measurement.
{"formula": "Mg2HfO4", "space_group": "Fd-3m", "property": "band gap", "method": {"name": "HSE06, without phonons or spin–orbit coupling, but for the values that name the coupling", "program": "dft"}, "notes": ["The change that spin–orbit coupling makes to the gap is from HSE06 made self-consistent with it."], "structure": {"origin_choice": 2, "cell": {"a": 8.603}, "sites": [["Mg", "16c", 0, 0, 0], ["Hf", "8b", 0.375, 0.375, 0.375], ["O", "32e", 0.2433, 0.2433, 0.2433]], "relaxed_in": "r²SCAN", "starting_structure": "a calculated one from the Open Quantum Materials Database"}, "values": {"band_gap_eV": 6.1, "gap_type": "indirect", "valence_top_at": "X", "conduction_bottom_at": "Γ", "least_direct_gap_eV": 6.29, "least_direct_gap_at": "Γ", "band_gap_with_spin_orbit_eV": 6.1, "least_direct_gap_with_spin_orbit_eV": 6.29}, "ground_state": {"method": "r²SCAN", "program": "dft", "energy_above_hull_meV_per_atom": 78, "band_gap_eV": 5.22, "band_gap_with_spin_orbit_eV": 5.22, "magnetic_order": "none"}, "notes_on_the_results": {"on_the_method": {"known_error": "In our tests on 19 crystals other than halides to which it gave over 6 eV, HSE06 missed the measured gap, mostly an edge of absorption, by 0.65 eV on average, and was usually too narrow."}}, "run_times": {"this_property": ["HSE06 single point with band energies, 2 runs (14 atoms, 3×3×3 k-mesh): 11 s (bands at 1 k-point) and 14 s (bands at 3 k-points) on 16 vCPUs (AMD EPYC).", "HSE06+SOC single point with band energies (14 atoms, 3×3×3 k-mesh, bands at 1 k-point): 82 s on 16 vCPUs (AMD EPYC).", "Together these used 29 vCPU-minutes."]}}